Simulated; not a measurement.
{"formula": "Ba2Ag4Bi3Sb", "space_group": "P-4m2", "property": "orbital make-up of the electronic states", "method": {"name": "r²SCAN+rVV10, with Löwdin's projections of the states", "program": "our DFT code", "known_error": "In our tests on 61 crystals, our DFT code and VASP agreed within 0.05 eV on a centre and 1 point on a share nine times in ten, but another choice of orbitals often changes a share by 10 to 60% of itself, and typically moves a centre by 0.1 eV, or by 0.3 for an early metal's d and 0.7 for a metal's p."}, "notes": ["Our DFT code projects the states on free atoms' orbitals, made orthogonal by Löwdin's method, and our own script averages over energy, so counts and shares are approximate.", "A shell's centre is the mean energy of the middle 80% of its filled states, over all its element's atoms, and its marks are the means around their 10% and 90% points. Its count includes its share of the bonds, so a formally empty shell has one too.", "Energies are from the Fermi level, and states are counted down to −12 eV, or −17 for Ba 5p, Bi 6s, Bi 6p, Sb 5s and Sb 5p. A shell may have gaps between its marks, so its centre is a mean and needn't be a level. Weight in a distant band can pull a mark far out, and the centre too.", "Densities of states are of both spins, and are converged to about 5%, except beside narrow peaks and in dips. Those at the Fermi level are averaged over about 0.1 eV, so beside a steep edge they take in its tail.", "The rest of the states lies in shells that aren't named, such as most elements' outer s, or in no orbital, as between the atoms. Most metals' empty p shells aren't projected on, so their neighbours' counts and shares take in part of that weight.", "The empty d shell of Ba is projected on for the shares, and not for the counts.", "The d shell of Ba is wide enough to take in part of the neighbours' states, so its weight at the Fermi level can be too high.", "These states are calculated without spin–orbit coupling, which would split Ba 5p, Bi 6p and Sb 5p."], "structure": {"cell": {"a": 4.89, "c": 11.841}, "sites": [["Ba", "2g", 0, 0.5, 0.2427], ["Ag", "1a", 0, 0, 0], ["Ag", "1b", 0.5, 0.5, 0], ["Ag", "2g", 0, 0.5, 0.6313], ["Bi", "1c", 0.5, 0.5, 0.5], ["Bi", "2g", 0, 0.5, 0.8672], ["Sb", "1d", 0, 0, 0.5]], "relaxed_in": "r²SCAN+rVV10", "starting_structure": "a calculated one from the Alexandria database"}, "values": {"filled_shells": {"Ba 5p": {"electrons_per_atom": 6.0, "centre_eV": -13.93, "lower_mark_eV": -14.0, "upper_mark_eV": -13.6}, "Ag 4d": {"electrons_per_atom": 9.8, "centre_eV": -4.85, "lower_mark_eV": -5.5, "upper_mark_eV": -3.9}, "Bi 6s": {"electrons_per_atom": 1.8, "centre_eV": -10.99, "lower_mark_eV": -11.8, "upper_mark_eV": -6.5}, "Bi 6p": {"electrons_per_atom": 4.1, "centre_eV": -2.43, "lower_mark_eV": -5.4, "upper_mark_eV": -0.5}, "Sb 5s": {"electrons_per_atom": 1.8, "centre_eV": -9.2, "lower_mark_eV": -10.7, "upper_mark_eV": -3.3}, "Sb 5p": {"electrons_per_atom": 3.9, "centre_eV": -2.84, "lower_mark_eV": -5.9, "upper_mark_eV": -0.7}}, "states_at_the_fermi_level_per_eV_per_atom": 0.34, "mean_states_per_eV_per_atom_in_ranges_from_the_fermi_level": {"−1.5 to 0 eV": 0.51, "−0.3 to 0 eV": 0.41, "0 to 0.3 eV": 0.28, "0 to 1.5 eV": 0.17}, "shares_at_the_fermi_level_percent": {"Bi 6p": 53, "Ba 5d": 15, "Sb 5p": 14, "Ag 4d": 10, "Sb 5s": 1, "Bi 6s": 1, "the rest": 6}, "states_at_the_fermi_level_per_eV_per_atom_of_its_element": {"Ba 5d": 0.25, "Ag 4d": 0.089, "Bi 6s": 0.016, "Bi 6p": 0.6, "Sb 5s": 0.051, "Sb 5p": 0.46}}, "ground_state": {"method": "r²SCAN+rVV10", "program": "our DFT code", "energy_above_hull_meV_per_atom": 42, "magnetic_order": "none"}, "notes_on_the_results": {"notes": ["Within 1.5 eV of the Fermi level the density of states, per eV and atom and averaged over about 0.1 eV, is highest (0.71) at the lower end of that range. Within 1.5 eV of the Fermi level it is lowest (0.11) at +0.75 eV."]}, "run_times": {"this_property": ["Our DFT code, r²SCAN+rVV10 single point with density of states, 2 runs (10 atoms, 147 k-points, 1,176-point k-mesh for the density of states): 45 to 77 s each on 16 vCPUs.", "Of these, the runs added for the analysis of the shells (methods run: r²SCAN+rVV10) used 12 vCPU-minutes.", "Of these, the runs added for the analysis of the Fermi level (methods run: r²SCAN+rVV10) used 21 vCPU-minutes.", "A calculation may also rest on runs that weren't added for it."]}}